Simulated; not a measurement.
{"formula": "Si", "space_group": "Cmcm", "property": "point defect", "of": {"defect": "N on Si's site", "site": ["Si", "8f", 0, 0.0287, 0.0906]}, "method": {"name": "HSE06 supercell at one k-point, with the atoms held where r²SCAN left them after a search in PBEsol, and corrected for its size", "program": "VASP 6.6.1, with our DFT code for the band gap and the permittivities, and pydefect 0.10.1 for the correction", "known_error": "Twenty donors' levels were 0.13 eV from measured ones on average, but the eight deeper than 0.1 eV were 0.3 off and the worst 1.2."}, "notes": ["Charges from +1 to −1 were calculated, in a supercell of 60 atoms whose images lie 10.7 Å apart. There, at one mean-value k-point, away from Γ, VASP relaxed twelve defect structures with PBEsol, and then, with r²SCAN, the best at each charge that the defect held. A relaxation stops, often at its first step in the second functional, once it is predicted to gain under 4 meV more in the first or 8 meV in the second, and that gain is counted. One that runs out of steps may have up to 50 meV left. The size correction (after Kumagai and Oba) uses a static permittivity of 10.4 to 12.9 by axis. Of three sites it is on the one that is lowest at a charge of +1, by 0.25 and 0.46 eV in PBEsol. Its other charges were started only there, and on another site its levels may differ.", "Only the nearest neighbours are listed, so longer bonds may be left out."], "caution": "Some of these results are doubtful; see the notes after them.", "structure": {"cell": {"a": 3.83, "b": 10.719, "c": 12.685}, "sites": [["Si", "8f", 0, 0.0287, 0.0906], ["Si", "8f", 0, 0.2427, 0.0549], ["Si", "8f", 0, 0.4287, 0.1573]], "relaxed_in": "r²SCAN", "starting_structure": "a calculated one from the Materials Project"}, "values": {"host_band_gap_eV": 1.03, "stable_charges": [1, 0, -1], "transition_levels": [{"charges": "+1/0", "above_valence_band_eV": null, "below_conduction_band_eV": null}, {"charges": "0/-1", "above_valence_band_eV": null, "below_conduction_band_eV": null}]}, "ground_state": {"method": "r²SCAN", "program": "our DFT code", "energy_above_hull_meV_per_atom": 110, "magnetic_order": "none"}, "notes_on_the_results": {"notes": ["VASP then ran HSE06 on three of the defect's structures and on the perfect cell, with the atoms held. Those are the states that were stable in r²SCAN or might become so, and the hybrid hasn't tested any other charge. The valence-band top is the perfect cell's highest level, moved by r²SCAN's step from its k-point to the true top, and the gap of 1.0 eV is HSE06's by our DFT code.", "A carrier that is widely spread in r²SCAN isn't shown to be localised in the hybrid. In so small a cell its exchange with itself and the size correction then make its level too deep, so that isn't settled.", "As the Fermi level rises through the gap, the defect's charge goes from +1 to 0, then −1. (+1/0) isn't settled, and came out 0.65 eV above the valence-band top and 0.39 eV below the conduction-band bottom. (0/−1) isn't settled, and came out 0.79 eV above the valence-band top and 0.24 eV below the conduction-band bottom.", "Counting from the valence-band top, the study from r²SCAN's energies, in the same gap, has (+1/0) at 0.65 eV; (0/−1) at 0.69 eV.", "At a charge of +1, it has 4 Si at 1.98 to 2.04 Å, where Si had 4 Si at 2.34 to 2.38 Å. At a charge of 0, with one unpaired electron and 38% of the atoms' spin on one Si and one N, it has 4 Si at 1.97 to 2.07 Å, where Si had 4 Si at 2.34 to 2.38 Å. At a charge of −1, it has 3 Si at 1.83 Å, where Si had 4 Si at 2.34 to 2.38 Å (of which 1 Si is now 2.97 Å away), and lies 0.6 Å off the site.", "The remaining notes are on the crystal's structure and ground state.", "Another structure of this formula, a measured one (COD 4104917) in space group Fd-3m, lies 110 meV per atom below the crystal.", "At its size, the gap in r²SCAN is typically 20 to 40% too narrow, by our tests, and can be under half the real one."]}, "run_times": {"this_property": ["Our DFT code, r²SCAN single point (12 atoms, 40 k-points): 6 s on 4 vCPUs (AMD EPYC).", "Our DFT code, HSE06 single point with band energies (12 atoms, 96 k-points, bands at 2 k-points): 2.2 min on 16 vCPUs (AMD EPYC).", "Our DFT code, r²SCAN single point with band energies (12 atoms, 96 k-points, bands at 4 k-points): 9 s on 4 vCPUs (AMD EPYC).", "Our DFT code, r²SCAN DFPT Γ-point phonons, permittivity and Born charges with their ground state (12 atoms, 180 k-points, 640-point k-mesh for the density and further k-points of its own for the field's response): 2.1 min on 16 vCPUs (AMD EPYC).", "pydefect, finite-size charge corrections, 13 runs: 2 s each on 4 vCPUs (Intel Xeon), summing to 26 s.", "Its runs, timed or not, include those on the perfect crystal, and the semilocal search for the defect's structures."]}}